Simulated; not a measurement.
{"film": "Ru", "face": "Ru(10-15)", "precursor": "Ru(EtCp)2", "co_reactants": ["O3", "H2"], "abbreviations": {"EtCpH": "1-ethylcyclopentadiene, C7H10", "EtCp": "ethylcyclopentadienyl, C7H9"}, "about": "A calculated cycle of thermal atomic layer deposition (ALD), in growth on one face of the film itself, so it says nothing of nucleation on another material. Its values are calculated, and use a measurement only where they say so. The precursor and the process may never have been tried, and volatility wasn't calculated. * marks an adsorbed species, (g) a gas and (s) a solid. Formulas show which atoms are joined, and no multiple bonds.", "caveat": "In rev-vdW-DF2's tests of this slab with Cl, CO and an adatom, a finer k-mesh than the energies' moved an energy of adsorption by up to 0.01 eV (0.6%), a wider cell (where the site was the same) by 0.01 eV (0.6%), and more held layers by 0.13 eV (7.0%), where the percentages are of those energies' mean size.", "series": ["Thermal ALD on Ru(10-15) with O3 and then H2, in which the metal's precursor changes", "Thermal ALD on Ru(10-15) from Ru(EtCp)2, in which the co-reactant changes", "Thermal ALD from Ru(EtCp)2 and O3 and then H2, in which the film or its face changes"], "conditions": "Ru(EtCp)2 at 10 Pa for 2 s, then O3 at 100 Pa for 10 s, then H2 at 100 Pa for 10 s, each followed by 5 s in vacuum.", "method": {"slab": "The slab was cut from the crystal at rev-vdW-DF2's lattice (a = 2.711, c = 4.276 Å), and is 7.2 Å thick, with its lowest 50% of atoms held. It has narrow (0001) terraces, between steps of both close-packed sorts.", "dft": "Plane-wave PAW DFT in our DFT code. Each adsorbed fragment and each step was calculated alone on a slab about 11 to 14 Å wide. Learned potentials proposed poses and paths, and rev-vdW-DF2 gave the structures and the adsorbates' harmonic vibrations. r²SCAN+rVV10, optB88-vdW and RPBE are single points on those. optB88-vdW is close kin to rev-vdW-DF2, so their agreement shows little. RPBE has no dispersion, and can leave a molecule unbound on those structures, which acts as a false barrier to its landing, so its kinetics means little for bulky precursors.", "network": "The steps were listed by rule: the loss of each ligand, the scissions of small fragments, chosen transfers of H and of ligands, and the ways to volatile products. A step outside that list may be faster. A metal complex or silane that any of our cycles doses is taken only in the pose in which it lands, even where a step makes it on the face. Some have a form that is lower by 0.2 to about 2 eV, so such a step can be far too slow. A larger ligand breaks down only by the one or two routes that a rough search with the learned potential PET-MAD found easiest, and takes H in one order. That choice matters: for one Ru precursor, adding other cycles' carbon fragments cut the growth 7 to 600 times, and the precursor's own deposition thousands of times.", "rates": "Harmonic transition-state theory, on the adsorbates' own modes less a saddle's lowest, with those under 50 cm⁻¹ raised to that, and ideal gases with their full entropy. There's no tunnelling, and equivalent paths count once. Diffusion and a molecule's landing in its adsorbed state are assumed to have no barrier. An atom joins or leaves a solid, with no barrier, as a bare adatom. On a flat face a lone one usually lies well above the solid, so the last ligand may leave more easily at a real step or island. A metal atom can also do so with one of the face's O, as at a kink, and in a further run with one halogen. Either can give etching, which may or may not be real. Where DFT's layers of a compound film's own elements, or of Al or Zn, gather into islands, atoms also pass straight between those and the solids, which can speed etching as well as growth, though a step's values are a lone adatom's. Other atoms first have to leave theirs.", "simulation": "Our own mean-field rate equations, with 15 sites a nm² and nothing fitted to measurements, ran from the clean face for up to 100 cycles. Residues can go on building up for thousands, so even a growth that isn't marked as still changing may later fall, or stop. By-products never return, one with a metal, Si or B but no C or H leaves no faster than its vapour pressure in that functional allows (where it isn't also a reactant, and the calculated solids and 100 Pa of O2 can make it up; RPBE's is often many powers of ten above the others', and can give false etching), and the face keeps its structure. In a cycle, residues stay on top and block the face, and a solid that their chemical potentials favour is only noted. The precursor was also run by itself, on the steps that all its cycles on this face share, and once more with its metal's carbides, nitrides, oxides and phosphides free to grow and one atomic layer of the film within reach. Any carbon of its own can also become graphite, with no barrier, in a third such run, and in no other. In those three its own O, and its N except on a nitride, are crowded as its other fragments are. No other solid has a surface of its own, so the model can miss the growth of an oxide that ends a real window. The cycles ended sooner only where they repeated exactly, or were very slow to integrate. Any others are marked as still changing if their deposit varied by over 5% plus 0.005 atoms a nm² in the last 30, unless they swing. A swing's mean can depend on the time steps. Bare foreign adatoms that are under 1e-20 a site name no solid, unless the face also holds islands of them, or bare carbon chains.", "crowding": "A fragment's binding weakens as in DFT's layers of it, or of one with the same two or more atoms other than H, and steeply beyond the densest, which a small cell can make too sharp for a large ligand. Any other, and NH3, is raised by the layer's spreading pressure times its van der Waals footprint, and if it's volatile by at most its binding. Any attraction in DFT's layers is left out, unless single atoms gather into islands. A gas with a calculated vapour pressure counts as volatile above 1e-4 Pa, a sharp switch that can itself start or stop the growth. Only this cycle's own layers lend their curves, so another cycle on this face may crowd the same fragment differently. A molecule that may lie on top of the layer takes almost no room, so one that evaporates slowly can pile up past a layer. A metal complex's saddle is raised as its reactants are, and any other by the mean of its two sides. There are no hydrogen bonds between unlike species, so NH3 and H2O are hindered too much. In 5678 of our rev-vdW-DF2 calculations of a fragment or a saddle in a layer of another, made after this rule was chosen, the mean rise was 0.52 eV, and 0.80 eV by this rule, whose mean error was 0.50 eV (77% of the rises' mean size). 40% of those layers were of O, CO, Cl or F, and 75% on pure metals. A full layer can jam, since a step's products need their whole size in it, which can give a false lack of growth. Growth can be very sensitive to those sizes: making one residue 7% smaller cut one cycle's a hundredfold, and giving fragments that differ only in H their own sizes, in place of one, moved some onsets by over 200 K, in several functionals alike. The model also assumes that H crowds only H, that bare metal atoms crowd only each other, that a co-reactant's own O, N, halogen, Si, B, Al or Zn species crowd only each other (but for O beside a halide or oxide precursor), and that all the rest crowd each other. In DFT's layers those groups do crowd each other. The assumption stands in for a real layer's defects and for reactions on top of it, so the groups' amounts can add up to more than a real face holds. One further run has a single group. Where a layer was calculated in two cells, and its lone fragment binds more strongly in the wider one than in the narrower, that gain is left out, as is any smaller repulsion. Here an adsorbed metal atom with two or more O and nothing else is crowded as those O are, since by its footprint it would take the place of a layer of O. DFT's few cells of such oxides among O crowd them less than that, so their escape may be underestimated."}, "checks_against_measurements": ["This model missed our pass mark against published processes (70% of each outcome right, and temperatures within 50 K, better than guessing their median and 75% in order). So did an earlier version, whose cases guided its changes. It ran at its own doses, on flat faces, and is fitted to no case, but wasn't built blind to any. Growth counted, self-limited or not, at any temperature that the paper tried, unless one foreign solid stayed favoured. The figures are rev-vdW-DF2's. Its new cases are too few for a pass. Of 6 processes that grew the metal, it grew it in 3, but all of those are just old cases with one more dose. In 6 that grew an oxide or a nitride, it grew no metal, but nothing else either. For 7 precursors, its temperatures of decomposition were a mean 219 K from the published ones (42% of the absolute temperature; +162 K with its sign), or 120 K (23%; +40 K) if their carbon can become graphite, against 85 K for guessing their median. Many of the published ones are only upper bounds, and one is disputed. On the old cases, which are no test of the changes, it grew the metal in 19 of the 24 that did (RPBE in 4, and rev-vdW-DF2 in 2 if every adsorbate crowds every other), and wrongly in 3 of the 11 that didn't. It was off by 78 K (16%; +58 K) in 18 lowest reported temperatures of growth, against 47 K for guessing, and by 267 K (50%; +255 K) in 8 of decomposition, or 126 K (24%; +37 K) with graphite, against 86 K. Temperatures outside 50 to 650 °C count as those ends, and without graphite 9 of the 15 precursors didn't decompose below 650 °C. Most of the processes that grew the metal burn the ligands of Ru, Rh or Ir, and none confirms the model's growth from a chloride, or of a silicide or an aluminide.", "Against the tabulated enthalpies of 26 whole reactions of 12 precursors (halides, carbonyls and RuO₄), for each molecule of precursor, the mean absolute error was 1.57 eV (47% of the mean size) in rev-vdW-DF2, 1.59 (47%) in r²SCAN+rVV10, 1.94 (57%) in optB88-vdW and 1.76 (52%) in RPBE. Every one was too far uphill in every method, so the methods' spread doesn't show this error. VASP repeated three of them in all but RPBE, and was a further 0.05 to 0.36 eV uphill (2% to 13% of the error). In rev-vdW-DF2, 93 differences between them of over 0.3 eV (5.1 on average) were 15% off, and 95% had the right sign. So rev-vdW-DF2 missed our pass mark (0.5 eV and 15%). For 3 that burn two precursors' ligands, the mean absolute error was 5.53 eV (8.9% of the mean size) in rev-vdW-DF2, 4.46 (7.1%) in r²SCAN+rVV10, 5.67 (9.1%) in optB88-vdW and 4.88 (7.8%) in RPBE. So rev-vdW-DF2 missed our pass mark (the same).", "Against 15 barriers of small molecules on Ru, Rh, Ir and NiAl, derived from measurements (three are those of functionals that match molecular beams, one of them RPBE), the mean absolute error was 0.41 eV (46% of the mean size) in rev-vdW-DF2, 0.50 (55%) in r²SCAN+rVV10, 0.35 (39%) in optB88-vdW and 0.16 (18%) in RPBE. On average rev-vdW-DF2 put the 7 from the gas 0.56 eV (77%) too low, the 5 splittings on the surface 0.29 eV (31%) too low and the 3 recombinations 0.28 eV (22%) too high. In rev-vdW-DF2, 29 differences between them of over 0.2 eV (0.87 on average) were 58% off, and 86% had the right sign. So rev-vdW-DF2 missed our pass mark (0.2 eV and 25%, with differences under 50% off and 85% right in sign). RPBE met it. Trends between faces are barely tested. No measured case had a halogen, a precursor or a large ligand, or was on Mo or a silicide.", "Against 9 binding energies of H, O and small molecules on Ru, Rh and Ir, derived from measurements, the mean absolute error was 0.33 eV (29% of the mean size) in rev-vdW-DF2, 0.49 (43%) in r²SCAN+rVV10, 0.33 (29%) in optB88-vdW and 0.29 (25%) in RPBE. In rev-vdW-DF2, all of them were too strong. RPBE's error is mostly that of NH₃ and two alkanes, which it binds too weakly or not at all. In rev-vdW-DF2, 7 differences between them of over 0.2 eV (0.61 on average) were 25% off, and 100% had the right sign. So rev-vdW-DF2 missed our pass mark (0.2 eV and 25%, with differences under 50% off and 85% right in sign). Trends between faces are barely tested. No measured case had a halogen, a precursor or a large ligand, or was on Mo or a compound."], "this_network": {"fragments": 80, "steps": {"with a saddle": 139, "with no saddle on their lowest proposed path": 2, "with an estimated top": 1}, "layers": 11}, "how_steps_are_given": "Each functional's list is the reaction energy and the barrier (electronic, in eV), and log10 of the rate constant per second at 200, 300 and 400 °C. All are for the bare face, and count from reactants that lie apart, so crowding changes them. A rate is the constant times each reactant's coverage, and a landing's is for one site at its dose's pressure. The bonds and the prefactor are rev-vdW-DF2's, and the prefactor goes with the electronic barrier at 300 °C. The lists of fastest steps rank only scissions, chosen transfers and desorption, and not additions or most other reverse steps, which may be faster.", "cycle": {"simulation": "rev-vdW-DF2's at 300 °C", "outcome": "self-limited growth", "its last cycle's balance for each Ru atom, to two figures, without traces but with side reactions, which an endless supply of gas can make huge": "Ru(EtCp)2(g) + 1.1e+07 O3(g) + 3.1 H2(g) → Ru(s) + 14 CO2(g) + 1.6e+07 O2(g) + 12 H2O(g)", "route": "One closed route along that cycle's net flows, for one unit of Ru. Others run beside it, so its net reaction needn't be the balance. On balance this route takes up no H2.", "net": {"reaction": "Ru(EtCp)2(g) + 37/3 O3(g) → Ru(s) + 14 CO2(g) + 9 H2O(g)", "electronic energy, and free energy at 200, 300 and 400 °C with each gas at 1 bar, in eV": {"rev-vdW-DF2": [-92.28, -98.27, -99.63, -100.96], "r²SCAN+rVV10": [-97.48, -103.47, -104.82, -106.15], "optB88-vdW": [-92.97, -98.96, -100.32, -101.65], "RPBE": [-93.33, -99.32, -100.68, -102.01]}, "agreement": "The functionals agree on the sign at 300 °C, where they differ by up to 5.19 eV, or 5% of its mean size.", "by_other_methods": {"about": "Enthalpy at 298 K, partly from measurement. The gases and the solid's free atoms are in each method, in Gaussians, with rev-vdW-DF2's vibrations. The atoms condense by their elements' measured enthalpies of sublimation (CRC Handbook, 2000), and a compound forms from its elements in rev-vdW-DF2. It has no spin–orbit coupling, whose lowering of a heavy atom would put deposition further downhill. No rate or simulation uses it. Against the tabulated enthalpies of 12 reductions of gaseous halides and oxides by H₂, the mean absolute error was 0.46 eV (20% of the mean size) in ωB97M-V, 0.55 (23%) in ωB97M(2) and 0.35 (15%) in CCSD(T). So ωB97M-V missed our pass mark (0.5 eV and 15%). On the 26 reactions by which the slabs' methods were checked, the mean absolute error was 0.72 eV (21% of the mean size) in ωB97M-V, 0.85 (25%) in ωB97M(2) and 0.32 (9.4%) in CCSD(T). On the 3 that burn ligands, the mean absolute error was 1.68 eV (2.7% of the mean size) in ωB97M-V, 1.68 (2.7%) in ωB97M(2) and 0.32 (2.1%) in CCSD(T) (on the 1 that gave a value). No scored case had Rh or Ir.", "enthalpy_at_25_°C_eV": {"CCSD(T)": -99.55, "ωB97M-V": -102.49, "ωB97M(2)": -101.69}}}, "doses": [{"dose": "Ru(EtCp)2", "sum": "Ru(EtCp)2(g) → Ru(s) + 2 CCHCHCC* + 7 H2(g) + 2 C2*", "steps": [{"step": "Ru(EtCp)2(g) → Ru(EtCp)2*", "rev-vdW-DF2": [-3.07, 0.0, 3.7, 3.6, 3.6], "r²SCAN+rVV10": [-3.64, 0.0, 3.7, 3.6, 3.6], "optB88-vdW": [-2.86, 0.0, 3.7, 3.6, 3.6], "RPBE": [0.29, 0.29, -2.3, -2.0, -1.7]}, {"step": "Ru(EtCp)2* → Ru(EtCp)* + (EtCp)*", "rev-vdW-DF2": [-2.4, 0.05, 11.9, 12.0, 12.1], "r²SCAN+rVV10": [-2.47, 0.08, 11.6, 11.8, 11.9], "optB88-vdW": [-2.44, 0.0, 12.5, 12.5, 12.5], "RPBE": [-2.67, 0.0, 12.5, 12.5, 12.5], "bonds_at_the_saddle": "Ru–C 2.56 Å", "log10_prefactor": 12.5}, {"step": "Ru(EtCp)* → Ru(cyclo[C(CH2CH3)CCHCHCH])* + H*", "rev-vdW-DF2": [0.14, 1.07, 3.3, 5.1, 6.4], "r²SCAN+rVV10": [0.1, 1.12, 2.7, 4.6, 6.0], "optB88-vdW": [1.11, 2.8, 4.7, 6.0], "RPBE": [0.36, 0.91, 4.9, 6.5, 7.5], "bonds_at_the_saddle": "C–H 1.54 Å", "log10_prefactor": 14.5}, {"step": "Ru(cyclo[C(CH2CH3)CCHCHCH])* → Ru* + cyclo[C(CH2CH3)CCHCHCH]*", "note": "Its lowest proposed path only rose, with no saddle, so the barrier is a lower bound for that path.", "rev-vdW-DF2": [0.02, 0.75, 5.2, 6.6, 7.6], "r²SCAN+rVV10": [-0.03, 0.88, 3.9, 5.5, 6.6], "optB88-vdW": [0.11, 0.69, 5.8, 7.1, 8.0], "RPBE": [0.3, 0.53, 7.5, 8.5, 9.2], "log10_prefactor": 13.2}, {"step": "(EtCp)* → cyclo[C(CH2CH3)CCHCHCH]* + H*", "rev-vdW-DF2": [-0.24, 0.51, 9.3, 10.0, 10.4], "r²SCAN+rVV10": [-0.42, 0.42, 10.2, 10.7, 11.1], "optB88-vdW": [-0.11, 0.64, 7.9, 8.8, 9.5], "RPBE": [0.28, 0.92, 4.9, 6.3, 7.4], "bonds_at_the_saddle": "C–H 1.52 Å", "log10_prefactor": 14.4}, {"step": "cyclo[C(CH2CH3)CCHCHCH]* → cyclo[C(CHCH3)CCHCHCH]* + H*", "times": "2", "rev-vdW-DF2": [-0.33, 0.44, 9.3, 9.9, 10.4], "r²SCAN+rVV10": [-0.35, 0.49, 8.8, 9.5, 10.0], "optB88-vdW": [-0.29, 0.51, 8.5, 9.2, 9.8], "RPBE": [-0.22, 0.52, 8.4, 9.2, 9.8], "bonds_at_the_saddle": "C–H 1.55 Å", "log10_prefactor": 13.8}, {"step": "cyclo[C(CHCH3)CCHCHCH]* → cyclo[C(CHCH2)CCHCHCH]* + H*", "times": "2", "rev-vdW-DF2": [-0.62, 0.35, 9.3, 9.9, 10.3], "r²SCAN+rVV10": [-0.75, 0.33, 9.5, 10.1, 10.4], "optB88-vdW": [-0.54, 0.41, 8.7, 9.4, 9.9], "RPBE": [-0.53, 0.4, 8.8, 9.5, 9.9], "bonds_at_the_saddle": "C–H 1.18 Å", "log10_prefactor": 13.0}, {"step": "cyclo[C(CHCH2)CCHCHCH]* → cyclo[C(CHCH2)CCCHCH]* + H*", "times": "2", "rev-vdW-DF2": [0.04, 0.75, 6.5, 7.7, 8.6], "r²SCAN+rVV10": [0.08, 0.85, 5.5, 6.9, 7.8], "optB88-vdW": [-0.01, 0.73, 6.7, 7.9, 8.7], "RPBE": [-0.18, 0.58, 8.4, 9.2, 9.9], "bonds_at_the_saddle": "C–H 1.58 Å", "log10_prefactor": 14.3}, {"step": "cyclo[C(CHCH2)CCCHCH]* → cyclo[C(CHCH)CCCHCH]* + H*", "times": "2", "rev-vdW-DF2": [-0.21, 0.55, 8.3, 9.0, 9.6], "r²SCAN+rVV10": [-0.33, 0.56, 8.2, 9.0, 9.5], "optB88-vdW": [-0.04, 0.69, 6.8, 7.8, 8.5], "RPBE": [0.18, 1.0, 3.5, 5.1, 6.2], "bonds_at_the_saddle": "C–H 1.61 Å", "log10_prefactor": 13.9}, {"step": "cyclo[C(CHCH)CCCHCH]* → cyclo[C(CHC)CCCHCH]* + H*", "times": "2", "rev-vdW-DF2": [-0.24, 0.52, 8.7, 9.5, 10.1], "r²SCAN+rVV10": [-0.21, 0.54, 8.5, 9.4, 10.0], "optB88-vdW": [-0.22, 0.57, 8.2, 9.1, 9.7], "RPBE": [-0.32, 0.53, 8.6, 9.4, 10.0], "bonds_at_the_saddle": "C–H 1.69 Å", "log10_prefactor": 14.1}, {"step": "cyclo[C(CHC)CCCHCH]* → cyclo[CCCCHCH]* + CHC*", "times": "2", "rev-vdW-DF2": [0.1, 1.14, 1.8, 3.8, 5.2], "r²SCAN+rVV10": [0.02, 1.21, 1.1, 3.2, 4.7], "optB88-vdW": [0.14, 1.17, 1.5, 3.6, 5.0], "RPBE": [0.03, 1.13, 1.9, 3.9, 5.3], "bonds_at_the_saddle": "C–C 2.04 Å", "log10_prefactor": 13.8}, {"step": "cyclo[CCCCHCH]* → CCHCHCC*", "times": "2", "rev-vdW-DF2": [-1.17, 0.18, 11.5, 11.8, 12.0], "r²SCAN+rVV10": [-1.26, 0.2, 11.3, 11.7, 11.9], "optB88-vdW": [-1.15, 0.18, 11.6, 11.9, 12.1], "RPBE": [-1.08, 11.5, 11.8, 12.0], "bonds_at_the_saddle": "C–C 1.91 Å", "log10_prefactor": 13.4}, {"step": "CHC* → C2* + H*", "times": "2", "rev-vdW-DF2": [-0.01, 0.74, 6.6, 7.8, 8.7], "r²SCAN+rVV10": [-0.11, 0.7, 7.0, 8.1, 8.9], "optB88-vdW": [0.04, 0.81, 5.8, 7.1, 8.1], "RPBE": [0.05, 0.81, 5.8, 7.1, 8.1], "bonds_at_the_saddle": "C–H 1.53 Å", "log10_prefactor": 14.3}, {"step": "2 H* → H2*, with no saddle by assumption", "times": "7", "note": "Many starts of H2* fell apart as they relaxed on the learned potential PET-MAD, so the simulation lets it split and rejoin with no saddle, beside any path that has one. DFT didn't test that.", "reaction_energy_eV": {"rev-vdW-DF2": 0.68, "r²SCAN+rVV10": 0.75, "optB88-vdW": 0.67, "RPBE": 0.64}}, {"step": "H2* → H2(g)", "times": "7", "rev-vdW-DF2": [0.61, 0.61, 7.9, 9.0, 9.7], "r²SCAN+rVV10": [0.76, 0.76, 6.3, 7.6, 8.5], "optB88-vdW": [0.55, 0.55, 8.5, 9.5, 10.1], "RPBE": [0.41, 0.41, 10.0, 10.7, 11.1], "log10_prefactor": 14.3}, {"step": "Ru* → Ru(s)", "reaction_energy_eV": {"rev-vdW-DF2": -0.42, "r²SCAN+rVV10": -0.42, "optB88-vdW": -0.39, "RPBE": -0.36}}]}, {"dose": "O3", "sum": "2 CCHCHCC* + 37/3 O3(g) + 2 C2* → 14 CO2(g) + 2 H2O(g) + 7 O*", "steps": [{"step": "CCHCHCC* → CHCHC* + C2*", "times": "2", "rev-vdW-DF2": [-0.22, 0.94, 3.6, 5.3, 6.6], "r²SCAN+rVV10": [-0.36, 0.95, 3.5, 5.2, 6.5], "optB88-vdW": [-0.21, 0.94, 3.6, 5.3, 6.5], "RPBE": [-0.25, 0.97, 3.4, 5.1, 6.4], "bonds_at_the_saddle": "C–C 2.01 Å", "log10_prefactor": 13.6}, {"step": "O3(g) → O3*", "times": "37/3", "rev-vdW-DF2": [-4.0, 0.0, 5.1, 5.0, 5.0], "r²SCAN+rVV10": [-4.37, 0.0, 5.1, 5.0, 5.0], "optB88-vdW": [-4.08, 0.0, 5.1, 5.0, 5.0], "RPBE": [-3.33, 0.0, 5.1, 5.0, 5.0]}, {"step": "CHCHC* → CHC* + CH*", "times": "2", "rev-vdW-DF2": [-0.38, 1.29, 0.1, 2.4, 4.0], "r²SCAN+rVV10": [-0.46, 1.35, -0.6, 1.8, 3.5], "optB88-vdW": [-0.26, 1.34, -0.5, 1.9, 3.6], "RPBE": [-0.27, 1.31, -0.1, 2.2, 3.8], "bonds_at_the_saddle": "C–C 1.75 Å", "log10_prefactor": 13.7}, {"step": "O3* → O2* + O*, with no saddle by assumption", "times": "37/3", "note": "Many starts of O3* fell apart as they relaxed on the learned potential PET-MAD, so the simulation lets it split and rejoin with no saddle, beside any path that has one. DFT didn't test that.", "reaction_energy_eV": {"rev-vdW-DF2": -3.34, "r²SCAN+rVV10": -3.54, "optB88-vdW": -3.36, "RPBE": -3.2}}, {"step": "CHC* → C2* + H*", "times": "2", "values": "as above"}, {"step": "O2* → 2 O*, with no saddle by assumption", "times": "37/3", "note": "Many starts of O2* fell apart as they relaxed on the learned potential PET-MAD, so the simulation lets it split and rejoin with no saddle, beside any path that has one. DFT didn't test that.", "reaction_energy_eV": {"rev-vdW-DF2": -3.57, "r²SCAN+rVV10": -3.83, "optB88-vdW": -3.57, "RPBE": -3.41}}, {"step": "C2* + O* → CCO*", "times": "6", "rev-vdW-DF2": [0.94, 2.08, -9.1, -5.3, -2.5], "r²SCAN+rVV10": [1.05, 2.27, -11.1, -6.9, -3.9], "optB88-vdW": [0.93, 2.06, -9.0, -5.1, -2.4], "RPBE": [0.85, 2.01, -8.4, -4.7, -2.0], "bonds_at_the_saddle": "C–O 1.93 Å", "log10_prefactor": 13.0}, {"step": "CCO* → CO* + C*", "times": "6", "rev-vdW-DF2": [-0.47, 0.57, 8.2, 9.2, 9.9], "r²SCAN+rVV10": [-0.55, 0.64, 7.4, 8.6, 9.4], "optB88-vdW": [-0.4, 0.54, 8.5, 9.5, 10.2], "RPBE": [-0.33, 0.44, 9.6, 10.4, 10.9], "bonds_at_the_saddle": "C–C 1.89 Å", "log10_prefactor": 14.2}, {"step": "CH* + O* → HCO*", "times": "2", "rev-vdW-DF2": [1.02, 1.49, -3.0, -0.2, 1.7], "r²SCAN+rVV10": [1.07, 1.6, -4.2, -1.2, 0.9], "optB88-vdW": [1.03, 1.48, -2.9, -0.1, 1.8], "RPBE": [1.12, 1.6, -4.1, -1.1, 0.9], "bonds_at_the_saddle": "C–O 1.82 Å", "log10_prefactor": 12.9}, {"step": "HCO* → CO* + H*", "times": "2", "rev-vdW-DF2": [-0.7, 0.07, 13.0, 13.1, 13.1], "r²SCAN+rVV10": [-0.74, 0.06, 13.0, 13.1, 13.1], "optB88-vdW": [-0.72, 0.08, 13.0, 13.1, 13.1], "RPBE": [-0.75, 0.05, 13.0, 13.1, 13.1], "bonds_at_the_saddle": "C–H 1.48 Å", "log10_prefactor": 13.6}, {"step": "C* + O* → CO*", "times": "6", "rev-vdW-DF2": [0.33, 1.22, -0.2, 2.0, 3.6], "r²SCAN+rVV10": [0.4, 1.34, -1.5, 1.0, 2.7], "optB88-vdW": [0.28, 1.19, 0.2, 2.4, 3.9], "RPBE": [0.35, 1.28, -0.9, 1.5, 3.2], "bonds_at_the_saddle": "C–O 1.93 Å", "log10_prefactor": 12.8}, {"step": "CO* + O* → CO2*", "times": "14", "rev-vdW-DF2": [0.99, 1.53, -3.2, -0.3, 1.6], "r²SCAN+rVV10": [1.0, 1.62, -4.2, -1.2, 0.9], "optB88-vdW": [0.97, 1.52, -3.1, -0.3, 1.7], "RPBE": [0.99, 1.55, -3.4, -0.5, 1.5], "bonds_at_the_saddle": "O–C 1.83 Å", "log10_prefactor": 13.1}, {"step": "CO2* → CO2(g)", "times": "14", "rev-vdW-DF2": [1.19, 1.19, 3.8, 6.0, 7.5], "r²SCAN+rVV10": [1.48, 1.48, 0.7, 3.4, 5.3], "optB88-vdW": [1.13, 1.13, 4.4, 6.5, 7.9], "RPBE": [13.0, 13.1, 13.1], "log10_prefactor": 16.4}, {"step": "H* + O* → OH*", "times": "2", "rev-vdW-DF2": [0.39, 1.27, 0.4, 2.7, 4.3], "r²SCAN+rVV10": [0.43, 1.38, -0.8, 1.6, 3.4], "optB88-vdW": [0.38, 1.32, -0.2, 2.2, 3.9], "RPBE": [0.34, 1.34, -0.4, 2.0, 3.7], "bonds_at_the_saddle": "O–H 1.42 Å", "log10_prefactor": 13.8}, {"step": "OH* + H* → H2O*", "times": "2", "rev-vdW-DF2": [0.83, 1.33, -0.3, 2.0, 3.7], "r²SCAN+rVV10": [0.91, 1.45, -1.6, 1.0, 2.8], "optB88-vdW": [0.84, 1.39, -0.9, 1.5, 3.3], "RPBE": [0.77, 1.46, -1.8, 0.8, 2.7], "bonds_at_the_saddle": "O–H 1.33 Å", "log10_prefactor": 13.7}, {"step": "H2O* → H2O(g)", "times": "2", "rev-vdW-DF2": [0.84, 0.84, 6.6, 8.0, 9.0], "r²SCAN+rVV10": [1.0, 1.0, 4.9, 6.6, 7.8], "optB88-vdW": [0.83, 0.83, 6.7, 8.1, 9.0], "RPBE": [0.41, 0.41, 11.2, 11.8, 12.2], "log10_prefactor": 15.4}]}, {"dose": "H2", "sum": "7 H2(g) + 7 O* → 7 H2O(g)", "steps": [{"step": "H2(g) → H2*", "times": "7", "rev-vdW-DF2": [-0.61, 0.0, 5.8, 5.7, 5.7], "r²SCAN+rVV10": [-0.76, 0.0, 5.8, 5.7, 5.7], "optB88-vdW": [-0.55, 0.0, 5.8, 5.7, 5.7], "RPBE": [-0.41, 0.0, 5.8, 5.7, 5.7]}, {"step": "H2* → 2 H*, with no saddle by assumption", "times": "7", "note": "Many starts of H2* fell apart as they relaxed on the learned potential PET-MAD, so the simulation lets it split and rejoin with no saddle, beside any path that has one. DFT didn't test that.", "reaction_energy_eV": {"rev-vdW-DF2": -0.68, "r²SCAN+rVV10": -0.75, "optB88-vdW": -0.67, "RPBE": -0.64}}, {"step": "H* + O* → OH*", "times": "7", "values": "as above"}, {"step": "OH* + H* → H2O*", "times": "7", "values": "as above"}, {"step": "H2O* → H2O(g)", "times": "7", "values": "as above"}]}]}, "competing_reactions": {"fastest_steps_of_each_reactant_and_ligand": {"Ru(EtCp)2*": [{"step": "Ru(EtCp)2* → Ru(EtCp)* + (EtCp)*", "values": "as above"}, {"step": "Ru(EtCp)2* → Ru(cyclo[C(CH2CH3)CCHCHCH])(EtCp)* + H*", "rev-vdW-DF2": [-2.31, 0.56, 6.9, 7.9, 8.6], "r²SCAN+rVV10": [-2.35, 0.62, 6.3, 7.4, 8.2], "optB88-vdW": [-2.32, 0.45, 8.1, 8.9, 9.4], "RPBE": [-2.36, 0.01, 12.7, 12.7, 12.7], "bonds_at_the_saddle": "C–H 1.42 Å", "log10_prefactor": 12.8}, {"step": "Ru(EtCp)2* + H* → Ru(EtCp)* + EtCpH*", "note": "Its top is the highest of several saddles.", "rev-vdW-DF2": [-2.0, 1.12, -0.7, 1.5, 3.1], "r²SCAN+rVV10": [-2.05, 1.33, -3.0, -0.4, 1.5], "optB88-vdW": [-2.13, 1.05, 0.1, 2.1, 3.6], "RPBE": [-2.37, 0.99, 0.7, 2.7, 4.1], "bonds_at_the_saddle": "Ru–C 2.19 Å, C–H 1.40 Å", "log10_prefactor": 11.4}, {"step": "Ru(EtCp)2* → Ru(EtCp)2(g)", "rev-vdW-DF2": [3.07, 3.07, -16.8, -10.9, -6.7], "r²SCAN+rVV10": [3.64, 3.64, -22.9, -15.9, -11.0], "optB88-vdW": [2.86, 2.86, -14.6, -9.0, -5.1], "RPBE": [-0.29, 0.0, 13.0, 13.1, 13.1], "log10_prefactor": 16.1}], "O3*": [{"step": "O3* → O2* + O*, with no saddle by assumption", "values": "as above"}, {"step": "O3* → O2* + O*", "note": "Its lowest proposed path had no saddle. Any further barrier is the height of a pose on that path over the lowest one. In DFT further bonds parted beyond its top.", "rev-vdW-DF2": [-3.34, 10.1, 10.5, 10.7], "r²SCAN+rVV10": [-3.54, 10.0, 10.4, 10.7], "optB88-vdW": [-3.36, 0.18, 10.1, 10.5, 10.7], "RPBE": [-3.2, 0.33, 8.5, 9.2, 9.6], "log10_prefactor": 12.1}, {"step": "O3* → O3(g)", "rev-vdW-DF2": [4.0, 4.0, -26.2, -18.9, -13.8], "r²SCAN+rVV10": [4.37, 4.37, -30.1, -22.1, -16.5], "optB88-vdW": [4.08, 4.08, -27.0, -19.5, -14.3], "RPBE": [3.33, 3.33, -19.0, -13.0, -8.7], "log10_prefactor": 16.3}], "H2*": [{"step": "H2* → 2 H*, with no saddle by assumption", "values": "as above"}, {"step": "H2* → 2 H*", "rev-vdW-DF2": [-0.68, 0.11, 12.3, 12.5, 12.6], "r²SCAN+rVV10": [-0.75, 0.07, 12.7, 12.8, 12.8], "optB88-vdW": [-0.67, 0.12, 12.1, 12.3, 12.4], "RPBE": [-0.64, 0.13, 12.1, 12.2, 12.4], "bonds_at_the_saddle": "H–H 1.23 Å", "log10_prefactor": 13.4}, {"step": "H2* → H2(g)", "values": "as above"}], "(EtCp)*": [{"step": "(EtCp)* → cyclo[C(CH2CH3)CCHCHCH]* + H*", "values": "as above"}, {"step": "(EtCp)* + O* → cyclo[C(CH2CH3)CCHCHCH]* + OH*", "rev-vdW-DF2": [0.16, 1.52, -1.6, 0.9, 2.7], "r²SCAN+rVV10": [0.02, 1.61, -2.6, 0.1, 2.1], "optB88-vdW": [0.27, 1.56, -2.0, 0.6, 2.5], "RPBE": [0.62, 1.69, -3.4, -0.6, 1.5], "bonds_at_the_saddle": "C–H 1.53 Å, H–O 1.17 Å", "log10_prefactor": 14.3}]}, "the_precursor_alone": {"about": "One dose and purge of the precursor on the clean face at 400 °C, in rev-vdW-DF2's simulation.", "gases_given_off_less_taken_up_per_nm2": {"H2(g)": 9.8, "Ru(EtCp)2(g)": -1.4}, "left_on_each_nm2": {"C2*": 3.8, "CCHCHCC*": 2.2, "CHCHC*": 0.061}, "one_of_its_routes": "Ru(EtCp)2(g) → Ru(s) + 2 CCHCHCC* + 7 H2(g) + 2 C2*", "steps": [{"step": "Ru(EtCp)2(g) → Ru(EtCp)2*", "values": "as above"}, {"step": "Ru(EtCp)2* → Ru(EtCp)* + (EtCp)*", "values": "as above"}, {"step": "Ru(EtCp)* → Ru(cyclo[C(CH2CH3)CCHCHCH])* + H*", "values": "as above"}, {"step": "Ru(cyclo[C(CH2CH3)CCHCHCH])* → Ru* + cyclo[C(CH2CH3)CCHCHCH]*", "values": "as above"}, {"step": "(EtCp)* → cyclo[C(CH2CH3)CCHCHCH]* + H*", "values": "as above"}, {"step": "cyclo[C(CH2CH3)CCHCHCH]* → cyclo[C(CHCH3)CCHCHCH]* + H*", "times": "2", "values": "as above"}, {"step": "cyclo[C(CHCH3)CCHCHCH]* → cyclo[C(CHCH2)CCHCHCH]* + H*", "times": "2", "values": "as above"}, {"step": "cyclo[C(CHCH2)CCHCHCH]* → cyclo[C(CHCH2)CCCHCH]* + H*", "times": "2", "values": "as above"}, {"step": "cyclo[C(CHCH2)CCCHCH]* → cyclo[C(CHCH)CCCHCH]* + H*", "times": "2", "values": "as above"}, {"step": "cyclo[C(CHCH)CCCHCH]* → cyclo[C(CHC)CCCHCH]* + H*", "times": "2", "values": "as above"}, {"step": "cyclo[C(CHC)CCCHCH]* → cyclo[CCCCHCH]* + CHC*", "times": "2", "values": "as above"}, {"step": "cyclo[CCCCHCH]* → CCHCHCC*", "times": "2", "values": "as above"}, {"step": "CHC* → C2* + H*", "times": "2", "values": "as above"}, {"step": "2 H* → H2*, with no saddle by assumption", "times": "7", "values": "as above"}, {"step": "H2* → H2(g)", "times": "7", "values": "as above"}, {"step": "Ru* → Ru(s)", "values": "as above"}]}, "by_thermodynamics": {"about": "Each reactant's most favourable overall reaction by itself or with the film, whatever its rate, among the calculated solids and this network's gases, by rev-vdW-DF2's free energy at 300 °C.", "Ru(EtCp)2": {"reaction": "Ru(EtCp)2(g) → Ru(s) + 19/2 C(s) + 9/2 CH4(g)", "electronic energy, and free energy at 200, 300 and 400 °C with each gas at 1 bar, in eV": {"rev-vdW-DF2": [-4.77, -7.06, -7.48, -7.89], "r²SCAN+rVV10": [-4.83, -7.13, -7.55, -7.95], "optB88-vdW": [-4.96, -7.26, -7.68, -8.08], "RPBE": [-3.83, -6.12, -6.54, -6.95]}, "agreement": "The functionals agree on the sign at 300 °C, where they differ by up to 1.14 eV, or 16% of its mean size."}, "O3": {"reaction": "3/2 Ru(s) + O3(g) → 3/2 RuO2(s)", "electronic energy, and free energy at 200, 300 and 400 °C with each gas at 1 bar, in eV": {"rev-vdW-DF2": [-6.59, -5.51, -5.3, -5.09], "r²SCAN+rVV10": [-7.4, -6.32, -6.11, -5.9], "optB88-vdW": [-7.05, -5.96, -5.75, -5.54], "RPBE": [-5.23, -4.15, -3.94, -3.73]}, "agreement": "The functionals agree on the sign at 300 °C, where they differ by up to 2.17 eV, or 41% of its mean size."}, "H2": "none"}, "decomposition_in_the_gas": {"method": "Single points in Gaussian bases in our DFT code, on PBE0-D3(BJ) structures, for the single steps that a search with the learned potential OrbMol-v2 found likeliest. Saddles have transition-state theory's rates, and bonds that break without one a ceiling, from rejoining at every collision. The rates are for 10 Pa of the vapour in 100 Pa of N2, and are forward ones alone, so less is lost where the products rejoin. Surfaces, chains and routes of several steps aren't counted, and can be far faster. Against 5 measured rates of silanes' and aluminium alkyls' eliminations at high pressure, the rates were off by a mean factor of 18.1 in ωB97M-V, 19.8 in PBE0-D3(BJ) and 86.0 in r²SCAN-D4. As free-energy barriers, in ωB97M-V, 8 differences between them of over 0.2 eV (0.68 on average) were 29% off, and 100% had the right sign. So ωB97M-V missed our pass mark (tenfold, with differences under 50% off and 85% right in sign). No transition metal's rate was checked, nor the slowing at low pressure. These rates aren't in the simulation.", "Ru(EtCp)2": {"fastest_at_400_°C": "Ru(EtCp)2 → Ru(cyclo[C(CH2)CHCHCHCH])(EtCp) + CH3", "log10 of a ceiling on the calculated channels' forward rate per second at 200, 300 and 400 °C": {"ωB97M-V": [-18.3, -11.7, -7.0], "PBE0-D3(BJ)": [-16.8, -10.4, -5.9], "r²SCAN-D4": [-13.3, -7.5, -3.5], "ωB97M(2)": [-18.6, -11.9, -7.2], "CCSD(T)": [-17.8, -11.2, -6.6]}}, "O3": {"fastest_at_400_°C": "O3 → O2 + O", "log10 of a ceiling on the calculated channels' forward rate per second at 200, 300 and 400 °C": {"ωB97M-V": [0.5, 1.8, 2.7], "PBE0-D3(BJ)": [0.5, 1.8, 2.7], "r²SCAN-D4": [-1.4, 0.2, 1.4], "ωB97M(2)": [0.3, 1.6, 2.5], "CCSD(T)": [-1.6, 0.1, 1.3]}}, "H2": {"fastest_at_400_°C": "H2 → 2 H", "log10 of a ceiling on the calculated channels' forward rate per second at 200, 300 and 400 °C": {"ωB97M-V": [-39.8, -31.6, -25.8], "PBE0-D3(BJ)": [-38.0, -30.1, -24.5], "r²SCAN-D4": [-39.4, -31.3, -25.6], "ωB97M(2)": [-39.8, -31.6, -25.8], "CCSD(T)": [-40.2, -31.9, -26.1]}}}}, "simulated_growth": {"about": "Simulated every 25 °C. Growth is the metal's atoms a nm² in the last cycle, and counts from 0.15. It's unlimited, as in chemical vapour deposition, if it's over 30 or if a dose of the precursor by itself still deposits over a quarter as much after 200 to 1,900 s of it, on the shared steps, which lack any traps or routes that this cycle's add. That deposit may then still be changing, by tenfold or more. What one reactant deposits otherwise is named at about that share, and etching is a net loss of the metal. Such rates assume an endless supply of gas. Self-limited growth needn't be saturated, since the cycle may clear the residues that stop a reactant by itself. A window is where growth is self-limited, the metal's share of the deposit is within 9 at.% of the film's, the precursor doesn't go on depositing with its residues, and no foreign solid is named. One is named only if it's favoured at the end of every dose (in unlimited growth, of the precursor's), among the elements and the incomplete set of compounds, nearly all binary, that were calculated. The face also has to hold over one atom a nm² of each of its foreign elements, even if only in whole ligands, so a solid may be favoured within a window too. Of several, the one that gains most for each of its atoms is named, though another may be more stable. Where the cycles swing, and no solid passes that test in all of them, one that passes it in over half of them is named. All four functionals put every checked deposition from a halide, a carbonyl or RuO4 too far uphill, by about half of its enthalpy's mean size, so a lack of growth, or etching, may be false even where they agree.", "doubt": "In the model all sites are alike, and each fragment and top has the best place that was found, so on this face every site can act as the step's edge, and the terraces have no paths of their own. As the precursor lands, a ligand already lets go of much of its hold on the metal, so its binding includes that, and its first barriers aren't those of the whole molecule. Whether a search finds such a form is partly chance, and can make similar precursors' binding differ by over 2 eV. The precursor's carbon has no sink in the model's main runs, so any that stays shuts the face, and limits the growth by assumption. A lack of deposition by the precursor alone, or a window's upper end, is therefore no sign that it's stable. In the other limit, if its carbon can also become graphite with no barrier, which may be too easy, the precursor alone first goes on depositing at 300 °C in rev-vdW-DF2. Only bare C atoms and chains become graphite, so any other fragments can jam the face, and delay that by over 100 K. RuO2 or RuO3 leaves as fast as its vapour pressure in the model allows at 550 to 650 °C in rev-vdW-DF2; 600 to 650 °C in r²SCAN+rVV10; 525 to 650 °C in optB88-vdW; 400 to 600 °C in RPBE. That rate is an upper bound, and the pressure can be several powers of ten off, so any etching, onset or end of growth there is unsure. Up to 400 °C the film is etched as RuO4 in only some functionals (200 to 400 °C in RPBE), so that may be their error.", "rev-vdW-DF2": {"outcomes": {"50 to 150 °C": "no growth of Ru", "175 to 475 °C": "self-limited growth", "500 to 650 °C": "etching"}, "°C": [100, 150, 200, 250, 300, 350, 400], "Ru in a cycle": [0, 0.1, 1.5, 1.5, 1.5, 1.4, 1.3], "Ru from the precursor alone, with no sink for its carbon": [0, 0, 0, 0, 0, 0, 0], "Ru from the precursor alone, if its residues can form solids, and its carbon graphite, with no barrier": [0, 0.015, 0, 0, 0.65, 3.2, 7.6], "C left in broken ligands by its first dose": [20, 21, 21, 21, 20, 20, 19], "at_150_°C_where_the_cycles_give_no_growth": {"left_on_each_nm2": {"CHCHC*": 5.1, "O*": 2.6, "H*": 1.7, "C2*": 0.11}}}, "r²SCAN+rVV10": {"outcomes": {"50 to 175 °C": "no growth of Ru", "200 to 500 °C": "self-limited growth", "525 to 650 °C": "etching"}, "°C": [100, 150, 200, 250, 300, 350, 400], "Ru in a cycle": [0, 0, 1.4, 1.5, 1.5, 1.5, 1.4], "Ru from the precursor alone, with no sink for its carbon": [0, 0, 0, 0, 0, 0, 0], "Ru from the precursor alone, if its residues can form solids, and its carbon graphite, with no barrier": [0, 0, 0.021, 0, 0, 0.41, 3.1], "where_the_layer_swings_from_cycle_to_cycle_so_that_the_last_ones'_mean_is_given": "200 °C", "C left in broken ligands by its first dose": [10, 20, 21, 21, 21, 20, 20], "at_175_°C_where_the_cycles_give_no_growth": {"left_on_each_nm2": {"CHCHC*": 5.5, "H*": 4.8, "O*": 2.5, "cyclo[C(CHC)CCCHCH]*": 0.059}, "most_limiting_step": "None was found within a few cycles, but making (EtCp)* + H* → EtCpH* ten times faster both ways helps later. Over the last 20 of 200 more cycles the mean growth is 1.6e-05 with that haste, and 9.9e-06 without. No other step was followed so long."}}, "optB88-vdW": {"outcomes": {"50 to 150 °C": "no growth of Ru", "175 to 475 °C": "self-limited growth", "500 to 650 °C": "etching"}, "°C": [100, 150, 200, 250, 300, 350, 400], "Ru in a cycle": [0, 0, 1.5, 1.5, 1.5, 1.4, 1.2], "Ru from the precursor alone, with no sink for its carbon": [0, 0, 0, 0, 0, 0, 0], "Ru from the precursor alone, if its residues can form solids, and its carbon graphite, with no barrier": [0, 0, 0, 0, 1.7, 3.0, 5.0], "C left in broken ligands by its first dose": [19, 21, 21, 21, 21, 20, 19], "at_150_°C_where_the_cycles_give_no_growth": {"left_on_each_nm2": {"CHCHC*": 4.8, "O*": 2.9, "H*": 0.48, "cyclo[C(CHC)CCCHCH]*": 0.4}, "most_limiting_step": "None was found within a few cycles, but making (EtCp)* + H* → EtCpH* ten times faster both ways helps later. Over the last 20 of 200 more cycles the mean growth is 0.00076 with that haste, and 0.0003 without. No other step was followed so long."}}, "RPBE": {"outcomes": {"50 °C": "no growth of Ru, with solid RuO2 favoured", "75 to 175 °C": "no growth of Ru", "200 to 650 °C": "etching"}, "°C": [100, 150, 200, 250, 300, 350, 400], "Ru in a cycle": [0.0066, 0.029, -0.24, -1.5, -170, -2800, -22000], "Ru from the precursor alone, with no sink for its carbon": [0.013, 0, 0, 0, 0, 0, 0], "Ru from the precursor alone, if its residues can form solids, and its carbon graphite, with no barrier": [0.013, 0.011, 0.019, 0.03, 0.045, 0.064, 0.088], "C left in broken ligands by its first dose": [0.27, 0.55, 0.74, 0.99, 1.3, 1.5, 1.7], "at_175_°C_where_the_cycles_give_no_growth": {"left_on_each_nm2": {"O*": 3.0, "RuO*": 0.25}, "most_limiting_step": "Ru(EtCp)2* → Ru(cyclo[C(CH2CH3)CCHCHCH])(EtCp)* + H*, in the dose and purge of Ru(EtCp)2. Its barrier on the bare face is 0.01 eV. Made ten times faster both ways, it raises the growth a few cycles later from -0.0018 to 0.026, the most of 45 tried that pile up no residue. Over the last 20 of 200 more cycles the mean growth is 0.026 with that haste, and -0.0018 without."}}, "rev-vdW-DF2, if every adsorbate crowds every other": {"50 to 225 °C": "no growth of Ru, with solid RuO2 favoured", "250 to 275 °C": "no growth of Ru, with solid C favoured", "300 to 475 °C": "self-limited growth", "500 to 650 °C": "etching"}}, "one_simulated_cycle": {"about": "Cycle 3 of rev-vdW-DF2's simulation at 300 °C, on each nm². Only the largest amounts are given.", "doses": [{"dose": "Ru(EtCp)2", "gases_given_off_less_taken_up": {"H2(g)": 10, "Ru(EtCp)2(g)": -1.5}, "left_after_its_purge": {"C2*": 2.7, "CCHCHCC*": 2.7, "O*": 0.71, "cyclo[C(CHC)CCCHCH]*": 0.22}}, {"dose": "O3", "gases_given_off_less_taken_up": {"O2(g)": 24000000, "O3(g)": -16000000, "CO2(g)": 20, "H2O(g)": 3.0, "CO(g)": 0.045}, "left_after_its_purge": {"O*": 15}}, {"dose": "H2", "gases_given_off_less_taken_up": {"H2(g)": -15, "H2O(g)": 15}, "left_after_its_purge": {"O*": 0.71}}]}, "simulated_window_up_to_400_°C": {"rev-vdW-DF2": "175 to 400 °C", "r²SCAN+rVV10": "200 to 400 °C", "optB88-vdW": "175 to 400 °C", "RPBE": "none", "agreement": "The functionals disagree on whether there is one.", "rev-vdW-DF2, if every adsorbate crowds every other": "300 to 400 °C", "what the precursor's own deposition leaves of each window if its carbon can also become graphite with no barrier": {"rev-vdW-DF2": "175 to 275 °C", "r²SCAN+rVV10": "200 to 325 °C", "optB88-vdW": "175 to 275 °C"}, "caveat": "Within rev-vdW-DF2's window, a long dose of the precursor by itself favours solid C. It might go on decomposing on that solid, which the model can't show, so a real window may end far lower.", "solids_within_a_cycle": "At 300 °C rev-vdW-DF2 favours solid C after Ru(EtCp)2, by 0.49 eV an atom; and RuO2 after O3, by 0.68 eV an atom. The model keeps such atoms on top, for another dose to remove, so a real film may be less pure, or that solid."}}